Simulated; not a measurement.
{"material": "amorphous BeO on monolayer MoS₂", "family": "amorphous insulators on monolayer channels", "design": {"channel": "MoS2", "host": "Be", "guest": null, "share": 0.3, "nitrogen": 0}, "what": "one periodic stack of amorphous BeO and monolayer MoS₂, with two interfaces", "formula": "Be84Mo12H8O88S24", "method": "A stack is periodic, with one perfect trigonal prismatic sheet of 12 formula units between the two faces of a film of the insulator. The film was melted and quenched alone by the learned potential PET-MAD, with every mass set to 25 u, and four hydrogens on each face, which extra anions balance (two H₂O in an oxide). Restraints kept it within 21 Å, the anions apart, and each hydrogen on an anion near its face. That potential, with D3's dispersion, laid the sheet on the film and set the stack's height. Then r²SCAN+rVV10 relaxed its atoms for up to about eight steps at Γ, and r²SCAN at one other k-point lined up the sheet and the film's middle by the potentials at their atoms. The insulator's edges are medians over 6 cells of the glass alone, which PET-MAD quenched and r²SCAN relaxed. They are from PBE0 with 1/ε∞ of exact exchange, in one snapshot of PET-MAD's zero-point and 300 K vibrations. The sheet is cut from the 2H crystal, as r²SCAN+rVV10 relaxes that. Its edges are the free sheet's in HSE06, each moved as spin–orbit coupling moves r²SCAN's. The code is our DFT code, but for the crystal, the spin–orbit shifts and the glass's ε∞, which are VASP's.", "check_against_measurements": {"summary": "This method failed its check, against 20 barriers for holes by photoemission on MoS₂ and WS₂ of one or more layers. A change of insulator was 1.31 eV off (root mean square), where 0.5 was allowed and predicting no change gives 1.28. The values were 1.0 eV off, and the worst, one each of TiO₂ and ZnO, 2.5 eV. Three changes of channel on silica were 0.95 eV off, against 0.57. Six conduction edges by internal photoemission were from 0.4 eV too low to 1.4 eV too high. These figures are from before hydrogen was tethered to the anions in the melt. The channel's gap, which the barrier for electrons subtracts, is unchecked, as are the density, the permittivity and the bonds.", "properties": {}}, "caveats": ["The barriers rest on the dipoles of the film's faces, which the potential and the assumed amount of hydrogen set, and the standard errors leave that out. The potential feels no long-range field, and nothing keeps a film unpolarised. So a stack's barriers are for the film's middle, between faces whose own can differ by 2 eV. An insulator that is grown on a sheet may meet it quite differently, and its screening of the sheet's gap isn't included.", "A stack has a gap if r²SCAN gives it over 0.3 eV at its one k-point. The others are averaged in, and the mean is unsound if they are the majority.", "By our own rule, a cell is partly crystallised if its cations' strongest Bragg peak is over half a perfect crystal's. Glassy ones have 0.15 to 0.4 of it, and some lie between.", "The hybrid's gaps of these glasses can miss those of real films by about 2 eV either way. Silica's is 9.9 eV against a measured 8.9 (Afanas'ev and Stesmans, 2000).", "The quick quench leaves defects in some films, such as molecules of water, or silicon with under four anions."], "this_stack": {"electron_barrier_ev": 4.073, "hole_barrier_ev": 2.174, "r2scan_gap_at_one_k_point_ev": 1.755}, "mean_of_all_stacks": {"electron_barrier_ev": 4.102, "hole_barrier_ev": 2.145, "percent_with_a_gap": 100.0}, "partly_crystallised": false, "strongest_bragg_peak_of_the_cations": 0.223, "closest_pair_across_without_hydrogen": {"atoms": "S–O", "angstrom": 3.02}, "hydrogens_on_no_anion": 0, "oxygens_with_two_or_more_hydrogens": 1, "quench_ps": 15.0, "structure_from_learned_potential": {"lattice_angstrom": [[11.0, 0.0, 0.0], [-5.5, 9.526, 0.0], [0.0, 0.0, 24.277]], "sites_fractional": [["Mo", 0.1579, 0.6593, 0.0755], ["S", 0.8264, 0.3276, 0.0104], ["S", 0.8272, 0.3291, 0.1385], ["Mo", 0.3266, 0.9962, 0.0754], ["S", 0.9942, 0.6607, 0.0103], ["S", 0.9918, 0.6612, 0.1386], ["Mo", 0.1599, 0.16, 0.0737], ["S", 0.827, 0.8287, 0.0099], ["S", 0.8271, 0.8282, 0.1379], ["Mo", 0.3268, 0.4953, 0.0743], ["S", 0.993, 0.1615, 0.0101], ["S", 0.9942, 0.1617, 0.1382], ["Mo", 0.4952, 0.8285, 0.0754], ["S", 0.1597, 0.4952, 0.0106], ["S", 0.1597, 0.4933, 0.1388], ["Mo", 0.4944, 0.3279, 0.0739], ["S", 0.1611, 0.9938, 0.0099], ["S", 0.1572, 0.9919, 0.1376], ["Mo", 0.6605, 0.6615, 0.0738], ["S", 0.3275, 0.3285, 0.0099], ["S", 0.3275, 0.3282, 0.1373], ["Mo", 0.8272, 0.995, 0.0743], ["S", 0.4935, 0.6625, 0.0103], ["S", 0.4946, 0.6612, 0.1382], ["Mo", 0.66, 0.1618, 0.0747], ["S", 0.3261, 0.8284, 0.0142], ["S", 0.3265, 0.8279, 0.1394], ["Mo", 0.8268, 0.4947, 0.0741], ["S", 0.4934, 0.1605, 0.0107], ["S", 0.494, 0.163, 0.1388], ["Mo", 0.993, 0.8269, 0.0736], ["S", 0.6607, 0.4949, 0.0097], ["S", 0.6602, 0.4952, 0.1378], ["Mo", 0.9933, 0.328, 0.0744], ["S", 0.6598, 0.995, 0.0108], ["S", 0.6619, 0.9963, 0.1389], ["Be", 0.9104, 0.2578, 0.5201], ["O", 0.1886, 0.0775, 0.3378], ["Be", 0.598, 0.4996, 0.8301], ["O", 0.4371, 0.1293, 0.3063], ["O", 0.4988, 0.0636, 0.3988], ["Be", 0.9937, 0.2726, 0.6724], ["O", 0.4261, 0.3858, 0.3313], ["Be", 0.4546, 0.1692, 0.5861], ["Be", 0.825, 0.7279, 0.356], ["O", 0.5478, 0.0938, 0.5816], ["O", 0.5074, 0.0886, 0.7471], ["O", 0.1245, 0.1581, 0.5199], ["O", 0.7802, 0.9416, 0.4151], ["O", 0.9034, 0.4987, 0.3997], ["O", 0.7715, 0.1953, 0.3948], ["Be", 0.6135, 0.2397, 0.7241], ["O", 0.9469, 0.8836, 0.4776], ["O", 0.896, 0.1677, 0.7225], ["O", 0.7407, 0.2606, 0.7779], ["Be", 0.0042, 0.7798, 0.474], ["O", 0.8338, 0.916, 0.7891], ["Be", 0.2823, 0.0475, 0.2894], ["O", 0.3369, 0.8055, 0.8945], ["O", 0.0957, 0.6081, 0.5848], ["O", 0.2927, 0.1275, 0.4454], ["Be", 0.9141, 0.0086, 0.3702], ["Be", 0.4996, 0.7214, 0.5319], ["O", 0.8136, 0.6024, 0.322], ["Be", 0.1492, 0.394, 0.7568], ["O", 0.0643, 0.371, 0.5487], ["Be", 0.0847, 0.2159, 0.463], ["Be", 0.7404, 0.3799, 0.8143], ["Be", 0.7839, 0.5338, 0.5381], ["O", 0.6553, 0.9841, 0.7565], ["O", 0.8763, 0.958, 0.566], ["Be", 0.7183, 0.7606, 0.795], ["O", 0.2655, 0.2188, 0.6875], ["O", 0.728, 0.6488, 0.8283], ["O", 0.123, 0.6267, 0.3318], ["Be", 0.8714, 0.656, 0.8231], ["Be", 0.6276, 0.8561, 0.4502], ["O", 0.8662, 0.3447, 0.4778], ["O", 0.2047, 0.3816, 0.4615], ["O", 0.0172, 0.401, 0.7788], ["O", 0.7379, 0.3689, 0.5596], ["Be", 0.7725, 0.1193, 0.3397], ["Be", 0.9006, 0.3456, 0.4071], ["O", 0.3783, 0.8405, 0.3307], ["O", 0.5521, 0.0451, 0.8503], ["Be", 0.8157, 0.0255, 0.7527], ["O", 0.9531, 0.3834, 0.6475], ["Be", 0.4353, 0.5428, 0.7617], ["Be", 0.2267, 0.7822, 0.3131], ["Be", 0.3993, 0.907, 0.8373], ["Be", 0.8844, 0.2763, 0.7591], ["O", 0.6024, 0.3622, 0.8309], ["O", 0.6255, 0.7335, 0.4926], ["O", 0.5507, 0.3408, 0.72], ["Be", 0.1275, 0.9593, 0.6788], ["Be", 0.478, 0.0171, 0.3342], ["Be", 0.6995, 0.2211, 0.597], ["O", 0.3611, 0.5168, 0.2484], ["O", 0.1491, 0.6635, 0.8088], ["O", 0.3674, 0.942, 0.4792], ["Be", 0.8882, 0.0881, 0.5927], ["O", 0.0493, 0.3792, 0.3774], ["Be", 0.6424, 0.0157, 0.5416], ["Be", 0.1444, 0.8045, 0.808], ["Be", 0.0813, 0.9169, 0.3289], ["O", 0.6886, 0.2602, 0.6639], ["O", 0.8774, 0.5192, 0.8213], ["Be", 0.2862, 0.9376, 0.5443], ["O", 0.3173, 0.0894, 0.5553], ["Be", 0.9614, 0.5104, 0.4663], ["Be", 0.6498, 0.6338, 0.5441], ["Be", 0.1592, 0.5094, 0.3391], ["Be", 0.9677, 0.0193, 0.5119], ["Be", 0.3611, 0.4462, 0.4839], ["O", 0.9052, 0.1146, 0.3292], ["O", 0.4518, 0.5089, 0.6949], ["O", 0.5439, 0.8605, 0.5635], ["O", 0.3349, 0.1723, 0.7816], ["O", 0.155, 0.374, 0.6916], ["O", 0.9329, 0.8804, 0.3459], ["O", 0.3112, 0.6126, 0.6342], ["O", 0.1715, 0.8769, 0.2928], ["Be", 0.9091, 0.8536, 0.6819], ["O", 0.0932, 0.7751, 0.4184], ["Be", 0.1823, 0.489, 0.5063], ["Be", 0.4719, 0.3156, 0.7881], ["Be", 0.4797, 0.9235, 0.6031], ["Be", 0.4096, 0.4755, 0.3776], ["Be", 0.7878, 0.0836, 0.4427], ["O", 0.0068, 0.8664, 0.6332], ["Be", 0.1953, 0.119, 0.3993], ["Be", 0.0465, 0.6384, 0.3839], ["O", 0.1618, 0.2674, 0.7846], ["Be", 0.215, 0.8373, 0.4615], ["O", 0.6399, 0.3375, 0.3612], ["O", 0.4753, 0.9129, 0.6683], ["Be", 0.3337, 0.9103, 0.6613], ["O", 0.2936, 0.5528, 0.7565], ["Be", 0.2838, 0.6702, 0.7867], ["O", 0.1669, 0.3027, 0.304], ["Be", 0.1289, 0.267, 0.5685], ["Be", 0.3622, 0.5383, 0.5903], ["O", 0.9276, 0.6086, 0.503], ["Be", 0.9699, 0.9063, 0.7805], ["Be", 0.1747, 0.1721, 0.293], ["O", 0.9225, 0.1484, 0.4814], ["O", 0.3072, 0.8557, 0.5985], ["Be", 0.4323, 0.392, 0.5795], ["O", 0.4919, 0.3148, 0.6193], ["O", 0.0003, 0.799, 0.8093], ["O", 0.5794, 0.2594, 0.4652], ["Be", 0.0556, 0.6791, 0.5425], ["O", 0.645, 0.0088, 0.477], ["Be", 0.339, 0.0387, 0.7609], ["O", 0.4556, 0.4527, 0.8038], ["Be", 0.325, 0.4066, 0.2908], ["Be", 0.2979, 0.5234, 0.6874], ["O", 0.2765, 0.3643, 0.5988], ["Be", 0.6274, 0.609, 0.4524], ["Be", 0.1759, 0.4737, 0.4208], ["O", 0.1368, 0.8266, 0.5181], ["Be", 0.0494, 0.2413, 0.3516], ["Be", 0.5989, 0.6512, 0.6995], ["O", 0.793, 0.1501, 0.5699], ["O", 0.1263, 0.5573, 0.4612], ["O", 0.3097, 0.5583, 0.3699], ["Be", 0.6193, 0.1029, 0.7929], ["Be", 0.7812, 0.6381, 0.6377], ["Be", 0.0136, 0.5243, 0.8039], ["O", 0.6325, 0.0493, 0.3093], ["Be", 0.6291, 0.2181, 0.4019], ["O", 0.027, 0.1867, 0.6236], ["Be", 0.6277, 0.3721, 0.6591], ["Be", 0.3965, 0.7396, 0.3709], ["Be", 0.775, 0.4751, 0.3633], ["O", 0.4847, 0.8071, 0.4213], ["O", 0.0207, 0.9573, 0.7225], ["O", 0.4746, 0.4899, 0.4343], ["O", 0.7533, 0.7318, 0.6792], ["Be", 0.5493, 0.8279, 0.7711], ["O", 0.2579, 0.9569, 0.6988], ["Be", 0.4173, 0.0968, 0.4477], ["Be", 0.4971, 0.2833, 0.3298], ["O", 0.2861, 0.932, 0.8105], ["O", 0.3464, 0.5771, 0.5253], ["O", 0.7477, 0.6882, 0.4099], ["Be", 0.8317, 0.4055, 0.6571], ["O", 0.7799, 0.51, 0.6584], ["Be", 0.2456, 0.6917, 0.6067], ["Be", 0.9082, 0.8437, 0.5838], ["O", 0.2332, 0.1295, 0.2446], ["O", 0.4208, 0.8003, 0.7997], ["Be", 0.8215, 0.8339, 0.4397], ["Be", 0.2762, 0.1688, 0.5106], ["Be", 0.4253, 0.3355, 0.6824], ["O", 0.0718, 0.1478, 0.4036], ["O", 0.7986, 0.6777, 0.5753], ["O", 0.6593, 0.5221, 0.5001], ["Be", 0.4951, 0.9487, 0.443], ["O", 0.5217, 0.5664, 0.5837], ["Be", 0.0381, 0.4525, 0.5966], ["Be", 0.5544, 0.9997, 0.7147], ["Be", 0.1888, 0.277, 0.6533], ["Be", 0.7168, 0.3119, 0.5005], ["O", 0.3992, 0.3382, 0.5161], ["O", 0.5814, 0.7098, 0.7583], ["Be", 0.2358, 0.2021, 0.75], ["Be", 0.5326, 0.3774, 0.4794], ["H", 0.8729, 0.6189, 0.2907], ["H", 0.4582, 0.5823, 0.2421], ["H", 0.2796, 0.1854, 0.2129], ["H", 0.6249, 0.9984, 0.2764], ["H", 0.6029, 0.0498, 0.8829], ["H", 0.2065, 0.2867, 0.82], ["H", 0.2479, 0.725, 0.8838], ["H", 0.3263, 0.8341, 0.9313]]}, "structure_after_r2scan": {"lattice_angstrom": [[11.0, 0.0, 0.0], [-5.5, 9.526, 0.0], [0.0, 0.0, 24.277]], "sites_fractional": [["Mo", 0.0569, 0.6807, 0.0709], ["S", 0.7252, 0.348, 0.0051], ["S", 0.7244, 0.3478, 0.1341], ["Mo", 0.2236, 0.0155, 0.0705], ["S", 0.8916, 0.6811, 0.0057], ["S", 0.8897, 0.6806, 0.1346], ["Mo", 0.0575, 0.1811, 0.0698], ["S", 0.724, 0.8474, 0.0057], ["S", 0.7247, 0.8482, 0.1345], ["Mo", 0.2244, 0.5142, 0.071], ["S", 0.8908, 0.1812, 0.0056], ["S", 0.891, 0.1812, 0.1344], ["Mo", 0.3911, 0.8478, 0.0705], ["S", 0.0586, 0.5153, 0.0063], ["S", 0.057, 0.5138, 0.1351], ["Mo", 0.391, 0.3489, 0.0697], ["S", 0.0574, 0.0145, 0.0055], ["S", 0.0562, 0.0143, 0.1344], ["Mo", 0.5576, 0.6811, 0.0704], ["S", 0.224, 0.3487, 0.0057], ["S", 0.224, 0.3466, 0.1348], ["Mo", 0.7244, 0.0144, 0.07], ["S", 0.3906, 0.6802, 0.0067], ["S", 0.3913, 0.6817, 0.1351], ["Mo", 0.5589, 0.1815, 0.0694], ["S", 0.2225, 0.8485, 0.0077], ["S", 0.2243, 0.8488, 0.1351], ["Mo", 0.7242, 0.5142, 0.0696], ["S", 0.3907, 0.1813, 0.0055], ["S", 0.3937, 0.1833, 0.1329], ["Mo", 0.8909, 0.8477, 0.0699], ["S", 0.5577, 0.5153, 0.0054], ["S", 0.5582, 0.5142, 0.1341], ["Mo", 0.8911, 0.348, 0.07], ["S", 0.5575, 0.0136, 0.0055], ["S", 0.5583, 0.0152, 0.1343], ["Be", 0.9323, 0.2533, 0.5204], ["O", 0.2048, 0.0702, 0.3375], ["Be", 0.6207, 0.4964, 0.8308], ["O", 0.453, 0.1226, 0.3062], ["O", 0.5174, 0.0577, 0.3991], ["Be", 0.016, 0.2706, 0.6741], ["O", 0.4424, 0.3796, 0.3315], ["Be", 0.4729, 0.1667, 0.5887], ["Be", 0.8427, 0.7212, 0.3564], ["O", 0.5645, 0.0922, 0.5863], ["O", 0.5316, 0.0872, 0.7473], ["O", 0.1462, 0.1559, 0.5204], ["O", 0.7985, 0.9342, 0.4152], ["O", 0.9208, 0.4925, 0.4001], ["O", 0.7899, 0.1893, 0.395], ["Be", 0.6351, 0.2381, 0.7244], ["O", 0.9655, 0.8794, 0.4785], ["O", 0.9165, 0.1644, 0.7244], ["O", 0.7646, 0.2593, 0.7805], ["Be", 0.0241, 0.7771, 0.474], ["O", 0.8575, 0.9117, 0.7899], ["Be", 0.2977, 0.0391, 0.2895], ["O", 0.3516, 0.8225, 0.9017], ["O", 0.1161, 0.6048, 0.5847], ["O", 0.3131, 0.1233, 0.4453], ["Be", 0.928, 0.9976, 0.3694], ["Be", 0.5265, 0.7108, 0.5379], ["O", 0.8291, 0.5945, 0.3222], ["Be", 0.1732, 0.392, 0.759], ["O", 0.0849, 0.367, 0.5487], ["Be", 0.106, 0.2125, 0.4629], ["Be", 0.7636, 0.377, 0.8174], ["Be", 0.8056, 0.5277, 0.5387], ["O", 0.6753, 0.9798, 0.7606], ["O", 0.8987, 0.9559, 0.5673], ["Be", 0.7418, 0.7566, 0.7961], ["O", 0.291, 0.2208, 0.6887], ["O", 0.7515, 0.6452, 0.8295], ["O", 0.1377, 0.6206, 0.3318], ["Be", 0.8951, 0.652, 0.8265], ["Be", 0.6438, 0.8483, 0.4496], ["O", 0.8869, 0.3387, 0.4782], ["O", 0.2248, 0.3787, 0.4612], ["O", 0.0409, 0.3981, 0.7817], ["O", 0.7614, 0.3652, 0.5606], ["Be", 0.7905, 0.1132, 0.3398], ["Be", 0.9193, 0.3395, 0.4069], ["O", 0.394, 0.8346, 0.3304], ["O", 0.5711, 0.0481, 0.8519], ["Be", 0.8361, 0.0218, 0.7549], ["O", 0.9758, 0.3806, 0.6481], ["Be", 0.4589, 0.5412, 0.7628], ["Be", 0.242, 0.7755, 0.313], ["Be", 0.4224, 0.9062, 0.8404], ["Be", 0.9072, 0.2735, 0.7618], ["O", 0.6241, 0.3587, 0.8324], ["O", 0.654, 0.7331, 0.4923], ["O", 0.5734, 0.3394, 0.7207], ["Be", 0.148, 0.9489, 0.6796], ["Be", 0.4948, 0.0108, 0.3342], ["Be", 0.7175, 0.2145, 0.5986], ["O", 0.3852, 0.4993, 0.2424], ["O", 0.1739, 0.6583, 0.8151], ["O", 0.387, 0.9365, 0.4798], ["Be", 0.9107, 0.0852, 0.5949], ["O", 0.067, 0.373, 0.3768], ["Be", 0.6746, 0.0036, 0.5411], ["Be", 0.1676, 0.7982, 0.8098], ["Be", 0.0972, 0.9097, 0.3285], ["O", 0.7118, 0.2593, 0.6651], ["O", 0.9012, 0.5153, 0.8263], ["Be", 0.3075, 0.9347, 0.545], ["O", 0.3381, 0.0872, 0.5558], ["Be", 0.9802, 0.5051, 0.4666], ["Be", 0.6753, 0.6314, 0.5436], ["Be", 0.1742, 0.5042, 0.3388], ["Be", 0.9885, 0.0166, 0.5123], ["Be", 0.3823, 0.4438, 0.4822], ["O", 0.9228, 0.1077, 0.3294], ["O", 0.4755, 0.5101, 0.6954], ["O", 0.5714, 0.8571, 0.5661], ["O", 0.3568, 0.1675, 0.7827], ["O", 0.1772, 0.3721, 0.6935], ["O", 0.9486, 0.8728, 0.3441], ["O", 0.3288, 0.6087, 0.6354], ["O", 0.1864, 0.8689, 0.2924], ["Be", 0.9316, 0.8515, 0.6833], ["O", 0.1128, 0.7716, 0.4185], ["Be", 0.2025, 0.4871, 0.506], ["Be", 0.4931, 0.3116, 0.7898], ["Be", 0.5051, 0.9231, 0.6039], ["Be", 0.4271, 0.4738, 0.3765], ["Be", 0.8081, 0.0769, 0.4428], ["O", 0.0273, 0.8597, 0.6342], ["Be", 0.2153, 0.1151, 0.399], ["Be", 0.0646, 0.633, 0.3849], ["O", 0.1867, 0.2652, 0.7862], ["Be", 0.2343, 0.8324, 0.462], ["O", 0.6552, 0.3308, 0.3628], ["O", 0.4991, 0.9071, 0.67], ["Be", 0.3587, 0.9066, 0.6619], ["O", 0.3177, 0.5529, 0.7585], ["Be", 0.3093, 0.6648, 0.7935], ["O", 0.1837, 0.2945, 0.3024], ["Be", 0.1508, 0.2647, 0.569], ["Be", 0.3769, 0.5357, 0.5904], ["O", 0.9475, 0.6041, 0.5031], ["Be", 0.9939, 0.9017, 0.7821], ["Be", 0.1887, 0.1621, 0.2916], ["O", 0.9425, 0.1424, 0.4817], ["O", 0.3308, 0.8529, 0.5989], ["Be", 0.4533, 0.3928, 0.5794], ["O", 0.5157, 0.3188, 0.6194], ["O", 0.0246, 0.7948, 0.8118], ["O", 0.601, 0.2509, 0.4679], ["Be", 0.075, 0.6757, 0.5428], ["O", 0.6648, 0.0016, 0.4772], ["Be", 0.3622, 0.0355, 0.7606], ["O", 0.4786, 0.4502, 0.8046], ["Be", 0.3423, 0.3968, 0.2891], ["Be", 0.319, 0.5226, 0.6888], ["O", 0.2987, 0.3639, 0.5993], ["Be", 0.6456, 0.6007, 0.4518], ["Be", 0.1941, 0.4686, 0.4202], ["O", 0.1564, 0.8234, 0.5188], ["Be", 0.068, 0.2345, 0.3515], ["Be", 0.6217, 0.6531, 0.7003], ["O", 0.8123, 0.1431, 0.5705], ["O", 0.1449, 0.5531, 0.4602], ["O", 0.3259, 0.5537, 0.3675], ["Be", 0.6413, 0.1034, 0.7946], ["Be", 0.8075, 0.6383, 0.6389], ["Be", 0.037, 0.5198, 0.8086], ["O", 0.6502, 0.0427, 0.3094], ["Be", 0.648, 0.2114, 0.4027], ["O", 0.0497, 0.1849, 0.6249], ["Be", 0.6508, 0.3715, 0.6596], ["Be", 0.4128, 0.7337, 0.3703], ["Be", 0.7912, 0.469, 0.3643], ["O", 0.5031, 0.8013, 0.4202], ["O", 0.0458, 0.952, 0.724], ["O", 0.4923, 0.4964, 0.433], ["O", 0.7759, 0.7309, 0.6799], ["Be", 0.5723, 0.8245, 0.7777], ["O", 0.283, 0.9552, 0.6984], ["Be", 0.4348, 0.0888, 0.4481], ["Be", 0.5129, 0.2768, 0.3306], ["O", 0.3106, 0.9248, 0.8087], ["O", 0.3633, 0.5766, 0.526], ["O", 0.7695, 0.6812, 0.4111], ["Be", 0.8547, 0.4033, 0.6576], ["O", 0.8039, 0.509, 0.6591], ["Be", 0.2664, 0.6892, 0.6068], ["Be", 0.9299, 0.8406, 0.5845], ["O", 0.2427, 0.1141, 0.243], ["O", 0.4474, 0.7904, 0.8113], ["Be", 0.832, 0.8236, 0.4442], ["Be", 0.2965, 0.1654, 0.5108], ["Be", 0.4496, 0.339, 0.6837], ["O", 0.0936, 0.1458, 0.4037], ["O", 0.8205, 0.674, 0.5758], ["O", 0.6786, 0.5151, 0.5008], ["Be", 0.5136, 0.942, 0.4434], ["O", 0.5424, 0.5747, 0.5811], ["Be", 0.0597, 0.4492, 0.5968], ["Be", 0.5776, 0.9951, 0.7165], ["Be", 0.2122, 0.2764, 0.6547], ["Be", 0.7394, 0.3038, 0.5022], ["O", 0.4207, 0.3367, 0.5158], ["O", 0.6045, 0.7086, 0.7601], ["Be", 0.2583, 0.1982, 0.7508], ["Be", 0.5575, 0.3648, 0.4851], ["H", 0.8942, 0.6127, 0.2926], ["H", 0.4837, 0.5643, 0.2393], ["H", 0.2988, 0.1705, 0.2128], ["H", 0.6418, 0.9885, 0.2773], ["H", 0.6202, 0.0575, 0.8856], ["H", 0.2339, 0.2852, 0.8212], ["H", 0.2756, 0.7328, 0.8883], ["H", 0.3063, 0.8616, 0.924]]}, "definitions": "The barrier for holes is the channel's valence edge less the insulator's, and that for electrons is the insulator's conduction edge less the channel's. By our own rule, the glass's valence edge passes over one filled level for every 20 anions, which in oxides usually puts it 0.2 to 0.7 eV under the highest, and with nitrogen can put it further. Its conduction edge passes over up to as many empty levels that are spread over fewer than ten atoms.", "run_times": ["r²SCAN and HSE06 on the channel in our DFT code, 2 runs (3 to 12 atoms): 8 to 30 s each on 16 vCPUs (AMD EPYC, Intel Xeon).", "melt, quench and vibrations of the glass with PET-MAD, 6 runs (152 atoms): 3,662 to 5,825 s each on 4 vCPUs (AMD EPYC).", "r²SCAN relaxation of the glass in our DFT code, 6 runs (152 atoms): 61 to 230 s each on 16 vCPUs (AMD EPYC, Intel Xeon).", "levels of the glass in our DFT code, once with HSE06 and twice with dielectric-dependent PBE0, 6 runs (152 atoms): 126 to 235 s each on 16 vCPUs (AMD EPYC, Intel Xeon).", "melt and quench of the film with PET-MAD, 16 runs (180 atoms): 1,250 to 4,261 s each on 4 vCPUs (AMD EPYC, Intel Xeon).", "relaxation of the sheet on the film with PET-MAD and D3, 16 runs (216 atoms): 590 to 1,308 s each on 4 vCPUs (AMD EPYC, Intel Xeon).", "r²SCAN+rVV10 relaxation of the stack in our DFT code, 16 runs (216 atoms): 37 to 129 s each on 16 vCPUs (AMD EPYC, Intel Xeon)."]}